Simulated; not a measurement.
{"formula": "BaAgMgF7", "space_group": "P2_1/c", "property": "orbital make-up of the electronic states", "method": {"name": "r²SCAN, with Löwdin's projections of the states", "program": "our DFT code", "known_error": "In our tests on 61 crystals, our DFT code and VASP agreed within 0.05 eV on a centre and 1 point on a share nine times in ten, but another choice of orbitals often changes a share by 10 to 60% of itself, and typically moves a centre by 0.1 eV, or by 0.3 for an early metal's d and 0.7 for a metal's p."}, "notes": ["Our DFT code projects the states on free atoms' orbitals, made orthogonal by Löwdin's method, and our own script averages over energy, so counts and shares are approximate.", "A shell's centre is the mean energy of the middle 80% of its filled states, over all its element's atoms, and its marks are the means around their 10% and 90% points. Its count includes its share of the bonds, so a formally empty shell has one too.", "What a shell has below the lowest energy that is counted, as in the 2s bands of N, O and F, is left out, so its count can be short.", "Energies are from the valence-band top, and states are counted down to −12 eV, or −17 for Ba 5p. A shell may have gaps between its marks, so its centre is a mean and needn't be a level. Weight in a distant band can pull a mark far out, and the centre too.", "The shares of the highest filled and the lowest empty state are means over any states that are degenerate with them. Those within 0.3 eV can differ, since a flatter band nearby can outweigh that state.", "The rest of the states lies in shells that aren't named, such as most elements' outer s, or in no orbital, as between the atoms. Most metals' empty p shells aren't projected on, so their neighbours' counts and shares take in part of that weight.", "The empty d shell of Ba is projected on for the shares, and not for the counts.", "The d shell of Ba is wide enough to take in part of the neighbours' states, so its weight in the filled states can be too high.", "These states are calculated without spin–orbit coupling, which would split Ba 5p.", "The remaining notes are on the crystal's structure and ground state.", "r²SCAN can choose the wrong magnetic order, or give one to a crystal that really has none."], "caution": "The crystal's structure or ground state is in some doubt; see the notes after the results.", "values": {"filled_shells": {"Ag 4d": {"electrons_per_atom": 8.9, "centre_eV": -3.49, "lower_mark_eV": -5.4, "upper_mark_eV": -0.7}, "Ba 5p": {"electrons_per_atom": 6.0, "centre_eV": -9.03, "lower_mark_eV": -9.1, "upper_mark_eV": -8.1}, "F 2p": {"electrons_per_atom": 5.7, "centre_eV": -2.19, "lower_mark_eV": -4.3, "upper_mark_eV": -0.8}}, "shares_within_0.3_eV_of_the_valence_band_top_percent": {"F 2p": 63, "Ag 4d": 35, "the rest": 2}, "shares_within_0.3_eV_of_the_conduction_band_bottom_percent": {"F 2p": 49, "Ag 4d": 48, "Ba 5d": 1, "the rest": 2}, "shares_of_the_highest_filled_state_percent": {"F 2p": 62, "Ag 4d": 36, "the rest": 2}, "shares_of_the_lowest_empty_state_percent": {"Ag 4d": 49, "F 2p": 48, "the rest": 3}}, "structure": {"cell": {"a": 5.609, "b": 10, "c": 9.74, "beta": 92.91}, "sites": [["Ag", "4e", 0.1937, 0.1107, 0.3167], ["Ba", "4e", 0.2677, 0.6779, 0.4973], ["Mg", "4e", 0.3084, 0.1074, 0.6921], ["F", "4e", 0.0214, 0.2119, 0.7529], ["F", "4e", 0.103, 0.0403, 0.1246], ["F", "4e", 0.1351, 0.5493, 0.1205], ["F", "4e", 0.2558, 0.2002, 0.5103], ["F", "4e", 0.3752, 0.561, 0.8778], ["F", "4e", 0.3979, 0.0374, 0.8687], ["F", "4e", 0.4872, 0.2198, 0.2524]], "relaxed_in": "r²SCAN", "starting_structure": "a calculated one from the Materials Project"}, "ground_state": {"method": "r²SCAN", "program": "our DFT code", "energy_above_hull_meV_per_atom": 31, "magnetic_order": "antiferromagnetic"}, "notes_on_the_results": {"notes": ["The highest energy at which Ba 5p holds most of the states is −8.91 eV, and the next band begins 3.05 eV above that.", "The remaining notes are on the crystal's structure and ground state.", "Without a U, the gap in r²SCAN of a compound with moments on an open d shell can be several times too narrow."]}, "run_times": {"this_property": ["Our DFT code, r²SCAN single point with density of states, 2 runs (40 atoms, 45 k-points, 360-point k-mesh for the density of states, spin-polarised): 14 min each on 16 vCPUs (AMD EPYC).", "Of these, the runs added for the analysis of the shells (methods run: r²SCAN) used 3.7 vCPU-hours.", "Of these, the runs added for the analysis of the band edges (methods run: r²SCAN) used 3.6 vCPU-hours.", "A calculation may also rest on runs that weren't added for it."]}}